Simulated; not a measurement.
{"formula": "CaZn3O4", "space_group": "Cm", "property": "point defect", "of": {"defect": "Zn vacancy", "site": ["Zn", "2a", 0.2402, 0, 0.8913]}, "method": {"name": "r²SCAN supercell at one k-point, searched from several starting structures in PBEsol, corrected for its size, and set against HSE06's band edges", "program": "VASP 6.6.1, with our DFT code for the band edges and the permittivity, and pydefect 0.10.1 for the correction", "known_error": "This sort of defect wasn't checked systematically, but donors' levels deeper than 0.1 eV were 0.4 eV from measured ones on average, and anion vacancies' 0.6 eV, and localised holes were up to 0.8 eV too deep; formation energies were 0.5 eV off for Schottky and Frenkel pairs, nearly all in halides, and a like calculation of neutral oxygen vacancies was 0.8 eV off."}, "notes": ["At a charge of 0 or above, the vacancy's holes can bond the anions around it in many ways. So further starting structures brought those anions together, or moved one towards the empty site. The most promising new structures, if any, were also relaxed in r²SCAN, and count where it finds them clearly lower. A still lower one isn't ruled out.", "The remaining notes are on the crystal's structure and ground state.", "The gap of an oxide of Zn, Cd, In or tetravalent Sn in r²SCAN is often half the real one."], "caution": "Some of these results are doubtful; see the notes after them.", "values": {"host_band_gap_eV": 3.02, "stable_charges": null, "transition_levels": [{"charges": "+3/+2", "above_valence_band_eV": null, "below_conduction_band_eV": null}, {"charges": "+2/0", "above_valence_band_eV": null, "below_conduction_band_eV": null}, {"charges": "0/-1", "above_valence_band_eV": null, "below_conduction_band_eV": null}, {"charges": "-1/-2", "above_valence_band_eV": 1.67, "below_conduction_band_eV": 1.36, "kind": "hole localised at the defect"}], "formation_energy_with_fermi_level_at_valence_band_top_eV": {"+4": 2.2, "+3": null, "+2": 2.2, "0": 3.69, "-1": 4.65, "-2": 6.32}, "formation_energy_with_fermi_level_in_mid_gap_eV": 3.14, "growth_for_these_energies": {"favours_the_defect": "most", "chemical_potentials_from_elements_at_0_K_eV": {"Zn": -2.17}, "in_equilibrium_with": ["the phases into which the crystal would decompose, in its place", "O₂ gas at 1000 K and 1 bar", "solid ZnO from the Materials Project"]}, "opposite_growth": {"chemical_potentials_from_elements_at_0_K_eV": {"Zn": 0.0}, "in_equilibrium_with": ["the phases into which the crystal would decompose, in its place", "elemental Zn"], "adds_to_formation_energy_eV": 2.17}, "unpaired_electrons": {"+3": 1, "+2": 0, "0": 0, "-1": 1, "-2": 0}, "capture_of_a_carrier": {"charge_before": -1, "captures": "electron", "zero_phonon_line_eV": 1.36, "relaxation_energy_eV": 0.62, "mean_phonon_energy_meV": 51, "huang_rhys_factor": 12.2, "classical_barrier_to_nonradiative_capture_eV": 0.22, "emission_peak_if_radiative_eV": 0.73, "emission_width_at_300_K_eV": 0.48}}, "structure": {"cell": {"a": 12.103, "b": 3.374, "c": 5.784, "beta": 117.89}, "sites": [["Ca", "2a", 0, 0, 0], ["Zn", "2a", 0.2402, 0, 0.8913], ["Zn", "2a", 0.5006, 0, 0.4877], ["Zn", "2a", 0.7557, 0, 0.4133], ["O", "2a", 0.0552, 0, 0.6887], ["O", "2a", 0.3087, 0, 0.2922], ["O", "2a", 0.5742, 0, 0.2545], ["O", "2a", 0.7935, 0, 0.7895]], "relaxed_in": "r²SCAN", "starting_structure": "a calculated one from the Alexandria database"}, "ground_state": {"method": "r²SCAN", "program": "our DFT code", "energy_above_hull_meV_per_atom": 100, "magnetic_order": "none"}, "notes_on_the_results": {"notes": ["Charges from +4 to −2 were calculated, in a supercell of 72 atoms whose images lie 10.1 Å apart. There, at one mean-value k-point, away from Γ, VASP relaxed 44 defect structures with PBEsol, and then, with r²SCAN, the best at each charge that the defect held. A relaxation stops, often at its first step in the second functional, once it is predicted to gain under 4 meV more in the first or 8 meV in the second, and that gain is counted. One that runs out of steps may have up to 50 meV left. The size correction (after Kumagai and Oba) uses a static permittivity of 8.8 to 9.5 by axis. Of three sites it is on the one that is lowest at a charge of −2, by 0.38 and 0.60 eV in PBEsol. Its other charges were started only there, and on another site its levels may differ.", "Aligned by the mean electrostatic potential, HSE06's valence-band top lies 0.85 eV below r²SCAN's, and its conduction-band bottom 0.36 eV above r²SCAN's, whose gap is 1.81 eV with the supercell's settings. Unless it is said below, a deep level stays put while those edges move, so its depth changes by that edge's shift.", "The level (0/−1) isn't settled, since if the localised hole comes out too deep, it comes out too near the valence band. The crossing (0/−2) doesn't depend on that, and lies 1.31 eV above the valence-band top. At the level (−1/−2) the hole is localised on a single O (one with 1 Ca and 2 Zn neighbours). Its energy is taken from the orbital that it empties, in the distorted cell with that orbital filled, since r²SCAN would spread it out, and moves with the valence-band top from r²SCAN to HSE06.", "At a charge of −2, its 4 nearest O (at first 1.98 to 2.07 Å away) move by 0.3 to 0.8 Å outwards. At a charge of 0, one O atom nearby moves 1.3 Å, and then has 1 O at 1.50 Å. At a charge of +2, one O atom nearby moves 2.4 Å, into the empty site, and then has 2 O at 1.45 to 1.52 Å. At a charge of +3, with one unpaired electron and 64% of the atoms' spin on two O, one O atom nearby moves 2.4 Å, into the empty site, and then has 2 O at 1.41 to 1.46 Å. At a charge of −1 the defect has the localised hole. 62% of its orbital is on one O, with 10% on another O and 7% on one Zn nearby. The first O's 2 bonds to Zn, of 1.89 Å, lengthen by 0.05 Å, and its bond to Ca, of 2.15 Å, lengthens by 0.12 Å.", "At a charge of +4 it or the atoms near it can rearrange, but the best such structure that was found seems to miss being stable by 0.26 eV (which isn't settled) where it comes nearest: one O atom nearby moves 2.1 Å, into the empty site, and then has 2 O at 1.40 to 1.49 Å, while one other O atom moves 1.7 Å towards the site, and 4 atoms have between them formed 3 O–O bonds of 1.40 to 1.49 Å.", "These energies put the crystal 100 meV per atom above its competing phases of other formulas, so it is taken as level with them, which narrows the chemical potentials' range or fixes them.", "At a charge of −1 the defect can capture an electron from the conduction-band bottom, which frees 1.36 eV. The atoms then move, by 2.0 amu^½ Å in mass-weighted distance, and give 0.62 eV to phonons, so the emission peaks at 0.73 eV. Of that relaxation, 0.30 eV is the correction for the cell's size, mostly for the ions' polarisation beyond it. The motion and its forces are only those within the cell. By the forces that set off that motion, the phonons' mean energy is 51 meV, and so the Huang–Rhys factor is 12. That makes the band 0.42 eV wide at half its height in the cold, and 0.48 eV at 300 K. The two states' parabolas cross 0.22 eV up, which is the classical barrier to capture without light. Any error in HSE06's gap passes into these energies. Stiff modes rule the phonons' mean energy, so the Huang–Rhys factor is a lower bound. In our tests in GaN, this method's emission peaks were 0.15 to 0.9 eV too low.", "This method gives each carrier all of its band edge's move from r²SCAN to HSE06, or none of it, though a carrier may really take a part. Carriers that several atoms near the defect share are given none, which may leave the calculated state too low at a charge of +3. So the energy at a charge of +3 turns on that, and isn't settled. That leaves the list of stable charges and the level (+3/+2) unsettled.", "These further numbers aren't settled. A state at a charge of +1 isn't counted, since this method can't put a further, loosely held hole on the same footing as the trapped first one. If it is counted, then by r²SCAN's own states, at +4, +3, +2, +1, 0, −1 and −2, without the trapped one, (+2/+1) lies 0.63 eV above the valence-band top, and (+1/0) lies 0.87 eV above the valence-band top. With the Fermi level at (+2/0), the uncounted state at a charge of +1 lies 0.12 eV below the two that cross there. At (0/−1) an uncounted state lies about as low as the counted ones. That leaves the list of stable charges and the levels (+2/0) and (0/−1) unsettled.", "The charge +1 came out stable among r²SCAN's own states, so the level that skips it may be false. By this method a hole also traps itself in the perfect crystal, by 0.20 eV, so no more than the rest of its depth binds it to the defect.", "These numbers aren't settled, and are only for information. The charges that came out stable are +3, +2, 0, −1 and −2. With the Fermi level at the valence-band top, the formation energy came out at 1.94 eV at a charge of +3. Counted from the valence-band top, the runs put the level (+3/+2) at 0.26 eV, the level (+2/0) at 0.75 eV and the level (0/−1) at 0.96 eV.", "O₂ is taken as no richer than at 1000 K and 1 bar, and all else is at 0 K. No growth is in equilibrium with so unstable a crystal. Its own atoms' chemical potentials are on average 0.10 eV higher than those that are used, and one element's may be many times that, which would shift the formation energies, but not the levels.", "The size correction reaches 2.8 eV, so the energy at a charge of +4 is less sure. By this method, the last hole at a charge of +3 is bound hardly more deeply, if at all, than one that traps itself in the perfect crystal, which gains 0.20 eV with its self-interaction avoided. So it may belong or pass to the host, and that charge may not be stable. Only the nearest neighbours are listed, so longer bonds may be left out. HSE06 often makes so wide a gap too narrow, by a few tenths of an eV or, in the widest, by over 2 eV, so levels may lie further from one edge or both than is given, and one just inside the true gap may be missed. The edges' error also passes into the formation energies of charged states, and of those with a shallow or localised carrier.", "The remaining notes are on the crystal's structure and ground state.", "Learned potentials relaxed some other structures of this formula and put them higher, and DFT didn't calculate them, so one may still be lower."]}, "run_times": {"this_property": ["Our DFT code, r²SCAN single point (8 atoms, 96 k-points): 8 s on 4 vCPUs (AMD EPYC).", "Our DFT code, HSE06 single point with band energies (8 atoms, 108 k-points, bands at 1 k-point): 39 s on 16 vCPUs (AMD EPYC).", "Our DFT code, r²SCAN single point with band energies (8 atoms, 225 k-points, bands at 4 k-points): 11 s on 4 vCPUs (AMD EPYC).", "Our DFT code, r²SCAN DFPT Γ-point phonons, permittivity and Born charges with their ground state (8 atoms, 135 k-points, further k-points of its own for the field's response): 37 s on 16 vCPUs (AMD EPYC).", "pydefect, finite-size charge corrections, 48 runs: 1 to 4 s each on 4 vCPUs, summing to 1.8 min.", "Its runs, timed or not, include those on the perfect crystal, and any on an element, but not those behind its hull of competing phases."]}}